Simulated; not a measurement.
{"formula": "RbCoRhSe3", "space_group": "P2_1/m", "property": "magnetic ordering temperature, exchange couplings and magnons", "method": {"name": "r²SCAN linear response, with a classical Monte Carlo", "program": "The DFT code and UppASD 6.0.2"}, "notes": ["These values belong to the calculated collinear order, which may well not be the real one, and another order would have others.", "The spins are turned slightly, with all the electrons free to relax, and the energy is mapped on E = −Σ J e·e over pairs of unit vectors, so a positive J favours parallel spins.", "The model leaves out anisotropy, which can hold a collinear order against a small gain.", "The Curie–Weiss temperature is much rougher than an ordering temperature, and can have the wrong sign where couplings compete.", "A coupling's neighbours are the number of such pairs that an atom of its first site has, on average.", "With the same couplings, quantum spins S would have mean-field and Curie–Weiss temperatures (S + 1)/S times as large as these classical ones.", "An element's sites are numbered as they come in the structure.", "The remaining notes are on the crystal's structure and ground state.", "r²SCAN's large moments can open a gap in a chalcogenide or pnictide of Fe, Co or Ni that is really a metal, as FeSe is, though a real gap may also be over twice as wide.", "r²SCAN can choose the wrong magnetic order, or give one to a crystal that really has none."], "caution": "Some of these results are doubtful; see the notes after them.", "structure": {"cell": {"a": 8.679, "b": 3.802, "c": 9.746, "beta": 115.28}, "sites": [["Rb", "2e", 0.2341, 0.25, 0.255], ["Co", "2e", 0.0826, 0.25, 0.5983], ["Rh", "2e", 0.6729, 0.25, 0.1526], ["Se", "2e", 0.1327, 0.25, 0.8561], ["Se", "2e", 0.525, 0.25, 0.8723], ["Se", "2e", 0.7718, 0.25, 0.4436]], "relaxed_in": "r²SCAN", "starting_structure": "a calculated one from the Alexandria database"}, "values": {"neel_temperature_K": null, "mean_field_temperature_K": null, "curie_weiss_temperature_K": 5.6, "model_keeps_the_order": false, "magnon_bandwidth_meV": null, "mean_spins_with_what_they_induce_μB": {"Co": 2.72}, "chief_couplings": [{"pair": "Co–Co", "distance_Å": 2.64, "neighbours": 1, "spins": "parallel", "J_meV": 46.8}, {"pair": "Co–Co", "distance_Å": 2.64, "neighbours": 1, "spins": "opposed", "J_meV": -29.1}, {"pair": "Co–Co", "distance_Å": 3.8, "neighbours": 2, "spins": "opposed", "J_meV": -7.7}, {"pair": "Co–Co", "distance_Å": 5.99, "neighbours": 1, "spins": "parallel", "J_meV": 2.9}, {"pair": "Co–Co", "distance_Å": 5.99, "neighbours": 1, "spins": "opposed", "J_meV": -2.2}, {"pair": "Co–Co", "distance_Å": 8.75, "neighbours": 1, "spins": "opposed", "J_meV": -0.1}, {"pair": "Co–Co", "distance_Å": 8.75, "neighbours": 1, "spins": "parallel", "J_meV": 0.03}, {"pair": "Co–Co", "distance_Å": 9.9, "neighbours": 1, "spins": "opposed", "J_meV": -0.6}, {"pair": "Co–Co", "distance_Å": 9.9, "neighbours": 3, "spins": "parallel", "J_meV": -0.2}]}, "ground_state": {"method": "r²SCAN", "program": "dft", "energy_above_hull_meV_per_atom": 5, "magnetic_order": "antiferromagnetic"}, "notes_on_the_results": {"notes": ["With all its spins parallel, the crystal lies 71 meV per spin above this order in r²SCAN, which is far more than in the model. So its spins don't follow the model, and none of these values can be relied on.", "In this calculation it is an insulator. The moment on Se1 (0.15 μB) counts as induced, and not as a spin. Induced moments are by Hirshfeld's partitioning.", "All of one atom's couplings add up to: Co +96.5 meV. In such a sum each counts as positive where it favours this order. The model fades them out between 7 and 14 Å, and each sum is of the faded ones, though the chief couplings are given whole. Pairs that the crystal's symmetry relates have different couplings in this order, which no Heisenberg model on a rigid lattice would give. One cause may be that the order strains the cell, so that the pairs' lengths differ from those listed by up to 0.19 Å. The couplings are therefore averaged for all but the magnons, and then add up to: Co +14.9 meV. In the model, parallel spins lie 6.7 meV per spin above this order, with the structure held.", "Cooled in UppASD, the model ends in a spiral or canted state, 1.3 meV per spin below this order. That gain is 15.1% of the cooled state's energy. In that state the Co–Co pairs at 2.64 Å that are opposed in this order have a mean cosine of +0.31, and the Co–Co pairs at 2.64 Å that are parallel in this order have a mean cosine of +0.31.", "In a classical Monte Carlo (UppASD) the cooled state orders at 8.6 K, against 68 K in mean field. Since that state isn't the collinear order that was calculated, neither of its temperatures is given as a value. Couplings from small turns may not hold so far from the calculated order, so they suggest only that turning some spins would lower it. Its couplings of over a twentieth of the strongest join the spins only into chains. The Monte Carlo's figure then rests on what little holds the order together, and on the shape of the sample that was simulated, so it isn't given as a value. Whether and where the real crystal orders would also depend on quantum fluctuations and on the anisotropy, which is left out.", "The response is on a k-mesh of 60 points, with a smearing of 0.05 eV.", "The remaining notes are on the crystal's structure and ground state.", "In its magnetic order, a distortion strains the crystal by up to 1.2% and shifts atoms by up to 0.08 Å, which is averaged out in the structure that is given."]}, "run_times": {"this_property": ["r²SCAN single point (24 atoms, 36 k-points, spin-polarised, light settings): 29 s on 16 vCPUs (Intel Xeon).", "r²SCAN single point with exchange couplings (24 atoms, 60 k-points, spin-polarised): 18 min on 16 vCPUs (Intel Xeon).", "UppASD, classical Heisenberg Monte Carlo temperature scan with the model's ground state and spin waves (4 spins and 152 couplings per cell, supercells of some thousands of spins): 1.8 min on 2 vCPUs (AMD EPYC).", "Together these used 4.9 vCPU-hours."]}}